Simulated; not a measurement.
{"formula": "Na3In(PO4)2", "space_group": "C2/m", "property": "band gap under pressure", "method": {"name": "r²SCAN, from cells of slightly less and more volume with the shape and atoms relaxed, at 0 K", "program": "dft", "known_error": "In our tests of r²SCAN on nine mostly stiff crystals without moments, the gap's dE/d ln V was on average 1.0 eV from the measured one and its dE/dP 7 meV per GPa, though a soft crystal's error per GPa can be many times that."}, "notes": ["The remaining notes are on the crystal's structure and ground state.", "The gap in r²SCAN is typically 20 to 30% too narrow, by our tests."], "structure": {"cell": {"a": 8.636, "b": 5.465, "c": 7.023, "beta": 90.14}, "sites": [["Na", "2a", 0, 0, 0], ["Na", "4i", 0.3104, 0, 0.7852], ["In", "2c", 0, 0, 0.5], ["P", "4i", 0.3469, 0, 0.2774], ["O", "4i", 0.2454, 0, 0.4571], ["O", "4i", 0.2494, 0, 0.0989], ["O", "8j", 0.0452, 0.2701, 0.7214]], "relaxed_in": "r²SCAN", "starting_structure": "a measured one from the Crystallography Open Database"}, "values": {"gap_slope_with_pressure_meV_per_GPa": 57.4, "gap_slope_with_log_volume_eV": -4.61, "least_direct_gap_slope_with_log_volume_eV": -4.61, "hydrostatic_bulk_modulus_GPa": 80.3}, "ground_state": {"method": "r²SCAN", "program": "dft", "energy_above_hull_meV_per_atom": 0, "band_gap_eV": 4.24, "magnetic_order": "none"}, "notes_on_the_results": {"notes": ["With 2% less and more volume (steps of 0.02 in ln V), and the shape and atoms relaxed, the pressure changes by +1.69 and −1.52 GPa, which is a bulk modulus of 80.3 GPa. Each 1% of volume changes a by 0.32%, b by 0.29% and c by 0.39%, and the angles too.", "The r²SCAN gap changes by +92 meV when squeezed and by −93 meV when stretched, so dE/d ln V is −4.61 eV and dE/dP is 57.4 meV per GPa.", "The least direct gap changes by +92 meV when squeezed and by −93 meV when stretched, so its dE/d ln V is −4.61 eV and its dE/dP is 57.4 meV per GPa.", "The remaining notes are on the crystal's structure and ground state.", "The crystal's relaxation began in space group P2_1/m with 28 atoms in the primitive cell, and ended within 0.03 Å of the higher symmetry of space group C2/m."]}, "run_times": {"this_property": ["r²SCAN relaxation in a fixed cell, 9 runs (14 atoms, 240 k-points): from 7 s (1 step) to 31 s (5 steps) on 16 vCPUs, summing to 2.5 min.", "r²SCAN single point with band energies, 3 runs (14 atoms, 64 k-points): from 17 s (bands at 53 k-points) to 19 s (bands at 78 k-points) on 4 vCPUs (Intel Xeon), summing to 53 s.", "Together these used 43 vCPU-minutes."]}}